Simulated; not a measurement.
{"formula": "Mg4Ag3Ga5", "space_group": "P-1", "property": "relaxed structure and formation energy", "method": {"name": "r²SCAN", "program": "dft", "known_error": "On alloys and other crystals with few anions or none in our tests, it missed measured formation enthalpies by 0.05 eV per atom and volumes by 1.5% on average. Its competing phases and elements may have used any of our builds. Put on one zero, their energies agreed within 0.13 meV per atom in nine of ten, but about one magnetic run in fifty ended in another state."}, "notes": ["A learned potential took the relaxation's first steps, and DFT finished it. No distortion of lower symmetry was looked for, except any that an order of spins or orbitals brings, so the crystal may be unstable against one.", "The hull is built from a list of measured and predicted phases of these elements, in the same method. Most of those were relaxed by a learned potential and then loosely by DFT, which in a few left the potential's cell as it was.", "In our tests the cohesive energies of 22 transition metals missed by 0.4 eV per atom on average, and a compound carries its elements' errors in proportion.", "The states at the Fermi level are averaged over about 0.1 eV.", "A label such as Mg1 counts that element's sites, in the structure's order.", "The formation energy is relative to hcp Mg, fcc Ag and α-Ga.", "Our list of phases has no other structure of this formula, so none was compared."], "values": {"formation_energy_eV_per_atom": -0.08, "energy_above_hull_meV_per_atom": 75, "cohesive_energy_eV_per_atom": 2.55, "band_gap_eV": 0.0, "states_at_fermi_level_per_eV_per_atom": 0.28, "unenhanced_sommerfeld_coefficient_mJ_per_K2_per_mol_of_atoms": 0.66, "density_g_per_cm3": 5.73, "volume_Å3_per_atom": 18.57, "magnetic_order": "none", "dimensions_of_bonding": 3, "is_polar": false, "nearest_neighbours_Å": {"Ga–Ga": 2.55, "Ag–Ga": 2.61, "Mg–Ga": 2.79, "Mg–Ag": 2.81}, "neighbours": {"Mg1": "4 Ag at 2.81 to 3.01 Å, 7 Ga at 2.82 to 3.48 Å and 3 Mg (1 at 3.36, 1 at 3.53 and 1 at 3.60 Å)", "Mg2": "7 Ga at 2.79 to 3.26 Å, 3 Ag (1 at 2.99, 1 at 3.16 and 1 at 3.27 Å) and 4 Mg (2 at 3.36, 1 at 3.53 and 1 at 3.60 Å)", "Ag1": "6 Ga (2 at 2.70, 2 at 2.75 and 2 at 3.17 Å), 4 Mg (2 at 2.90 and 2 at 2.99 Å) and 2 Ag at 2.92 Å", "Ag2": "3 Ga (2 at 2.61 and 1 at 2.85 Å), 2 Ag at 2.72 and 2.92 Å and 5 Mg at 2.81 to 3.27 Å", "Ga1": "4 Ag (2 at 2.75 and 2 at 2.85 Å), 4 Ga (2 at 2.76 and 2 at 3.23 Å) and 4 Mg (2 at 2.92 and 2 at 2.94 Å)", "Ga2": "3 Ga (1 at 2.55, 1 at 2.79 and 1 at 3.23 Å), 2 Ag at 2.61 and 3.17 Å and 6 Mg at 2.86 to 3.35 Å", "Ga3": "3 Ga (1 at 2.55, 1 at 2.76 and 1 at 2.83 Å), 2 Ag at 2.61 and 2.70 Å and 5 Mg (2 at 2.79 to 2.82 and 3 at 3.22 to 3.33 Å)"}, "lowest_mixture_of_other_formulas": [{"formula": "MgAgGa", "space_group": "P-62m", "share_of_atoms": 0.625, "formation_energy_eV_per_atom": -0.156, "structure_is_by_analogy": true}, {"formula": "Mg2Ga5", "space_group": "I4/mmm", "share_of_atoms": 0.292, "formation_energy_eV_per_atom": -0.137, "structure_is_from": "the Materials Project"}, {"formula": "MgAg", "space_group": "Pm-3m", "share_of_atoms": 0.083, "formation_energy_eV_per_atom": -0.211, "structure_is_from": "the Materials Project"}], "energy_above_that_mixture_meV_per_atom": 75}, "structure": {"cell": {"a": 5.491, "b": 6.351, "c": 6.613, "alpha": 101.57, "beta": 98.3, "gamma": 92.9}, "sites": [["Mg", "2i", 0.2049, 0.2213, 0.7114], ["Mg", "2i", 0.3336, 0.3652, 0.2739], ["Ag", "1a", 0, 0, 0], ["Ag", "2i", 0.3175, 0.889, 0.3499], ["Ga", "1d", 0.5, 0, 0], ["Ga", "2i", 0.1506, 0.6819, 0.6121], ["Ga", "2i", 0.2156, 0.6252, 0.9863]], "relaxed_in": "r²SCAN", "before_relaxation": {"source": "a calculated one from the Alexandria database", "space_group": "P-1", "cell": {"a": 5.559, "b": 6.276, "c": 6.799, "alpha": 100.65, "beta": 98.35, "gamma": 93.73}, "sites": [["Mg", "2i", 0.1986, 0.208, 0.7022], ["Mg", "2i", 0.335, 0.3599, 0.2816], ["Ag", "1a", 0, 0, 0], ["Ag", "2i", 0.321, 0.8847, 0.3459], ["Ga", "1d", 0.5, 0, 0], ["Ga", "2i", 0.1502, 0.6789, 0.6134], ["Ga", "2i", 0.2199, 0.6121, 0.9842]]}}, "notes_on_the_results": {"notes": ["No moments survive from a start with parallel spins."]}, "run_times": {"relaxation_and_ground_state": ["The learned potential PET-MAD, first guess at the structure, which DFT may not use (12 atoms): 12 s on 4 vCPUs (AMD EPYC).", "r²SCAN single point (12 atoms, 48 k-points, spin-polarised): 19 s on 4 vCPUs (AMD EPYC).", "r²SCAN single point, 3 runs (12 atoms): from 9 s (168 k-points, light settings) to 22 s (420 k-points) on 16 vCPUs (AMD EPYC), summing to 46 s.", "r²SCAN relaxation, 2 runs (12 atoms): 31 s (168 k-points, 9 steps) and 45 s (420 k-points, 6 steps) on 16 vCPUs (AMD EPYC).", "r²SCAN single point with band energies (12 atoms, 210 k-points, bands at 535 k-points): 28 s on 16 vCPUs (AMD EPYC).", "Together these used 42 vCPU-minutes."]}}